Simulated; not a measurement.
{"material": "Ti on Ga₂AsSb(001)", "family": "semiconductors under one contact", "design": {"semiconductor": "Ga2AsSb", "face": "(001)", "contact": "Ti"}, "name": "Ti on Ga₂AsSb(001)", "semiconductor": "Ga2AsSb", "semiconductor_face": "(001)", "contact": "Ti", "contact_structure": "hcp", "contact_space_group": "P6_3/mmc", "spin": "none, so any magnetic order is left out", "terminating_element": null, "segregated_element": null, "method": "Periodic cells of alternating semiconductor and contact, each with two interfaces and its own orientation of the contact, which takes the strain. The learned potential PET-MAD chose each cell's endings and arrangement. Our DFT code then relaxed all but the semiconductor's middle in r²SCAN (PAW, 480 eV). A barrier joins r²SCAN's Fermi level to the bulk's HSE06 band edges through the electrostatic potential in that middle, with spin–orbit coupling in the valence edge. It and the interface energy are means of the cell's two interfaces. The interface energy is against the bulk semiconductor and the strained contact, whose strain energy is the learned potential's, at the chemical potentials given, which are in the middle of any range that is left free, and against the pure element for any added atoms. That with no reservoir has each cell at the potentials that favour it least, of those that the two crystals allow with the difference between the two mixed elements held as given. A relaxation has settled once its forces are under 0.12 eV/Å and the next step promises under 0.03 eV, or once they are under 0.35 eV/Å and two steps have gained under 0.03 eV.", "check_against_measurements": {"summary": "The calculated electron barriers were compared with 84 published values, for cleanly laid metals and a few silicides on 16 semiconductors, and their difference between two semiconductors under one contact was 0.42 eV off (root mean square), or 0.38 eV without two partly finished cases. Diamond, SiC, GaN and ZnO were then set aside, as their barriers had been 0.6 to 1.2 eV off in separate checks of changing the contact, and on the other eleven it was 0.30 eV off, against 0.58 eV for predicting none, with barriers that were 0.16 eV too low on average, and nearly 0.4 eV on ZnS, ZnTe and CdTe. The difference between two contacts on one III–V crystal was worse than predicting none, and so was that between two nitrides or other such compounds on Si or Ge. On Ge, counting a later comparison, six of the seven contacts that were calculated under 0.35 eV measure 0.49 to 0.60. The ordered alloys, InAs, GaSb, AlSb, AlP, BP, BAs, BeTe, CdSe, the polar faces of CdS, compound contacts on any of these but Si and Ge, hole barriers, interface energies and the effect of changing the face are unchecked.", "properties": {"electron barrier": {"bar": "missed, with an error in a change of 0.42 eV, against a bar of 0.40 and 1.50 for predicting no change, once two partly finished cases are counted", "least_change_taken_as_resolved": "0.45 eV"}}, "failed": {"a barrier's change between two contacts on one III–V crystal": "an error in a change of 0.22 eV, against a bar of 0.40 and 0.17 for predicting no change", "a barrier's change between two nitrides or other such compounds on Si or Ge": "an error in a change of 0.36 eV, against a bar of 0.40 and 0.26 for predicting no change"}}, "notes": ["arsenic's chemical potential is against its layers as r²SCAN relaxed them, which lie much further apart than in grey arsenic", "every interface is clean and at 0 K; the search lets the outer 3 to 4 Å of each crystal mix, which for a reactive metal can take up most or all of the contact, as that may be only 11 Å thick", "the search is short and can miss the lowest arrangement, and the barriers have no image lowering or band bending", "the k-mesh is shifted to leave out the zone's centre, so states at a band's very edge aren't sampled; a negative barrier means that the Fermi level lies in the band, and its size is rough", "VASP supplied the band edges' small steps from the k-mesh to the true extrema, and the spin–orbit shift", "the two mixed elements' chemical potentials differ as the energies of formation of GaAs and GaSb do, or as nearly as the contact allows", "Ga₂AsSb is an ordered crystal, which stands for the alloy with equal parts", "a parent compound's calculated gap is 0.2 to 0.4 eV too narrow, so this crystal's is probably narrower than the real alloy's"], "caution": "Some of these results are doubtful; see the notes after them.", "electron_barrier_eV": -0.01, "hole_barrier_eV": 0.42, "hse06_band_gap_eV": 0.41, "interface_energy_J_per_m2": -0.77, "interface_energy_with_no_reservoir_J_per_m2": -0.67, "values_are": "means over the cells", "cells_without_a_result": 0, "barrier_standard_error_eV": 0.08, "barrier_standard_error_is": "from the difference between a cell's two interfaces", "chemical_potentials_against_the_elements_eV": {"Ga": -0.2, "As": -0.63, "Sb": -0.2, "Ti": 0.0}, "cells": [{"contact_face": "(0001)", "contact_strains_percent": [4.4, -4.0], "area_angstrom2": 104.6, "formula": "As31Ga48Sb24Ti97", "electron_barrier_eV": 0.07, "hole_barrier_eV": 0.34, "interface_energy_J_per_m2": -0.77, "rough_electron_barriers_at_the_semiconductors_upper_and_lower_faces_from_the_field_in_its_middle_eV": [-0.14, 0.28], "depth_of_the_deepest_atom_whose_bonding_differs_from_the_bulks_angstrom": 4.3, "k_mesh": [4, 2, 1], "largest_force_eV_per_angstrom": 0.072, "relaxation_settled": true, "thickest_mixed_layer_angstrom": 3.1, "contact_atoms": 97, "contact_atoms_over_3.6_angstrom_from_the_semiconductors": 42, "structure_from_the_learned_potential": {"lattice_angstrom": [[4.176, 4.176, 0.0], [-12.527, 12.527, 0.0], [-5.63, 5.782, 39.882]], "species": ["Ti", "Ti", "Ti", "Ti", "Ti", "Ti", "Ti", "Ti", "Ti", "Ti", "Ti", "Ti", "Ti", "Ti", "As", "As", "Ti", "Ga", "Ti", "Ga", "Ti", "As", "Ti", "Ti", "Ti", "Ti", "Ti", "Ti", "Ti", "Ti", "Ga", "As", "As", "As", "Ti", "Ti", "Ti", "Ga", "As", "Ti", "Ga", "Ga", "Sb", "Sb", "Sb", "Sb", "Sb", "Sb", "Ga", "Ga", "Ga", "Ga", "Ga", "Ga", "As", "As", "As", "As", "As", "As", "Ga", "Ga", "Ga", "Ga", "Ga", "Ga", "Sb", "Sb", "Sb", "Sb", "Sb", "Sb", "Ga", "Ga", "Ga", "Ga", "Ga", "Ga", "As", "As", "As", "As", "As", "As", "Ga", "Ga", "Ga", "Ga", "Ga", "Ga", "Sb", "Sb", "Sb", "Sb", "Sb", "Sb", "Ga", "Ga", "Ga", "Ga", "Ga", "Ga", "As", "As", "As", "As", "As", "As", "Ga", "Ga", "Ga", "Ga", "Ga", "Ga", "Sb", "Sb", "Sb", "Sb", "Sb", "Sb", "Ga", "Ga", "Ga", "Ga", "Ga", "Ti", "Ga", "As", "Ti", "Ti", "Ti", "Ti", "Ti", "Ti", "Ti", "Ti", "Ti", "Ti", "Ti", "As", "As", "As", "As", "As", "Ti", "Ti", "Ti", "Ti", "Ti", "Ti", "Ti", "Ti", "Ti", "Ti", "Ti", "Ti", "Ti", "Ti", "Ti", "Ti", "Ti", "Ti", "Ti", "Ti", "Ti", "Ti", "Ti", "Ti", "Ti", "Ti", "Ti", "Ti", "Ti", "Ti", "Ti", "Ti", "Ti", "Ti", "Ti", "Ti", "Ti", "Ti", "Ti", "Ti", "Ti", "Ti", "Ti", "Ti", "Ti", "Ti", "Ti", "Ti", "Ti", "Ti", "Ti", "Ti", "Ti", "Ti", "Ti", "Ti"], "cartesian_positions_angstrom": [[-1.868, 4.19, -17.556], [-5.919, 10.918, -17.483], [2.687, 4.926, -17.478], [-6.371, 13.658, -17.386], [0.558, 2.743, -17.214], [-8.561, 11.613, -17.21], [-2.51, 6.889, -17.128], [-5.174, 7.688, -17.125], [-11.111, 12.654, -17.195], [-7.862, 8.644, -17.147], [0.189, 6.336, -17.163], [-9.036, 14.763, -17.106], [-3.262, 9.95, -17.001], [-4.662, 5.04, -16.599], [-1.67, 2.439, -15.541], [-5.421, 9.57, -15.342], [0.68, 4.467, -15.255], [-10.705, 10.877, -15.129], [-5.611, 12.265, -15.06], [1.798, 1.926, -14.985], [3.68, 4.333, -14.986], [-1.008, 7.225, -14.889], [-2.108, 4.911, -14.925], [-8.533, 13.014, -14.859], [-7.913, 10.239, -14.803], [-3.457, 8.023, -14.584], [-6.648, 7.279, -14.561], [-4.589, 5.154, -13.51], [0.926, 6.369, -13.356], [-0.289, 2.706, -13.225], [-10.949, 12.7, -13.108], [-8.174, 8.424, -12.965], [-7.314, 11.993, -12.934], [1.979, 4.061, -12.95], [-8.708, 14.858, -12.872], [-5.366, 10.29, -12.843], [-5.913, 14.204, -12.624], [-4.912, 7.56, -12.46], [-2.301, 4.303, -12.47], [-2.017, 6.742, -12.426], [-2.774, 9.514, -12.392], [2.282, 6.067, -11.114], [-3.879, 6.385, -10.288], [0.545, 2.059, -10.322], [-0.196, 6.272, -10.323], [-4.425, 10.363, -10.286], [-7.83, 14.591, -10.221], [-9.007, 10.454, -10.141], [-4.191, 4.214, -8.74], [-0.001, 4.14, -8.731], [-4.233, 12.484, -8.696], [-12.409, 12.55, -8.667], [-8.366, 12.539, -8.622], [-4.223, 8.382, -8.621], [-6.282, 12.449, -7.254], [-10.407, 12.584, -7.202], [-2.088, 8.374, -7.306], [-6.322, 8.334, -7.295], [2.125, 4.21, -7.352], [-2.091, 4.175, -7.33], [-6.274, 10.394, -5.89], [-10.437, 10.419, -5.906], [-2.08, 6.272, -5.934], [-6.27, 6.262, -5.909], [-10.435, 14.688, -5.897], [2.092, 6.275, -5.932], [-4.176, 10.439, -4.326], [-8.351, 10.439, -4.326], [0.0, 6.264, -4.326], [-4.176, 6.264, -4.326], [-8.351, 14.615, -4.326], [0.0, 2.088, -4.326], [-8.351, 8.351, -2.748], [-8.351, 12.527, -2.748], [-4.176, 4.176, -2.748], [-4.176, 8.351, -2.748], [0.0, 0.0, -2.748], [0.0, 4.176, -2.748], [-6.264, 12.527, -1.374], [-10.439, 12.527, -1.374], [-2.088, 8.351, -1.374], [-6.264, 8.351, -1.374], [2.088, 4.176, -1.374], [-2.088, 4.176, -1.374], [-6.264, 10.439, 0.0], [-10.439, 10.439, 0.0], [-2.088, 6.264, 0.0], [-6.264, 6.264, 0.0], [-10.439, 14.615, 0.0], [2.088, 6.264, 0.0], [-4.176, 10.439, 1.579], [-8.351, 10.439, 1.579], [0.0, 6.264, 1.579], [-4.176, 6.264, 1.579], [-8.351, 14.615, 1.579], [0.0, 2.088, 1.579], [-8.351, 8.351, 3.158], [-8.351, 12.527, 3.158], [-4.176, 4.176, 3.158], [-4.176, 8.351, 3.158], [0.0, 0.0, 3.158], [0.0, 4.176, 3.158], [-6.264, 12.527, 4.531], [-10.439, 12.527, 4.531], [-2.088, 8.351, 4.531], [-6.264, 8.351, 4.531], [2.088, 4.176, 4.531], [-2.088, 4.176, 4.531], [-6.076, 10.486, 5.932], [-10.29, 10.375, 6.116], [-2.04, 6.254, 5.875], [-6.226, 6.288, 5.834], [-10.68, 14.621, 5.774], [2.195, 6.268, 5.938], [0.074, 5.649, 7.36], [-4.177, 6.086, 7.416], [-8.625, 14.417, 7.462], [0.078, 1.953, 7.871], [-7.862, 9.795, 7.975], [-3.145, 10.536, 8.322], [-5.682, 11.486, 8.21], [-0.456, 7.926, 8.775], [2.242, 3.544, 8.967], [-9.091, 12.277, 8.914], [-2.99, 7.926, 8.971], [-6.207, 14.042, 8.91], [-11.726, 12.22, 9.067], [-2.196, 4.776, 9.28], [-2.395, 2.214, 9.344], [-5.177, 7.059, 10.226], [-0.125, 3.821, 10.277], [-8.298, 8.116, 10.298], [-7.301, 11.313, 10.545], [-8.485, 14.31, 10.693], [-1.692, 6.662, 10.986], [-0.908, 0.422, 11.094], [-3.847, 9.53, 10.907], [-10.337, 11.982, 11.264], [-3.235, 4.131, 11.406], [1.469, 2.192, 11.501], [-1.414, 9.254, 11.558], [-6.255, 9.053, 11.43], [-6.118, 13.441, 11.462], [0.798, 5.773, 11.666], [-5.57, 11.298, 12.913], [-6.956, 6.867, 12.985], [-0.981, 2.214, 12.945], [-1.377, 5.016, 13.296], [-8.195, 12.544, 13.179], [-3.955, 6.07, 13.33], [-8.05, 9.664, 13.086], [-8.881, 15.556, 13.358], [1.212, 3.991, 13.48], [-2.011, 8.055, 13.619], [-4.717, 8.74, 13.499], [-10.88, 13.415, 13.675], [-10.515, 10.656, 13.658], [0.675, 7.19, 13.855], [-0.085, 0.391, 15.723], [1.998, 2.558, 15.842], [-0.724, 3.358, 15.533], [-3.246, 4.688, 15.837], [1.496, 5.441, 15.809], [-1.126, 6.488, 15.773], [-3.8, 7.534, 15.791], [-6.594, 8.431, 15.541], [-1.684, 9.741, 15.62], [-4.389, 10.479, 15.541], [-7.236, 11.172, 15.433], [-9.858, 12.037, 15.89], [-9.369, 9.074, 15.55], [-7.938, 14.117, 15.721], [-0.984, 1.934, 17.987], [1.008, 3.984, 18.07], [-1.56, 5.006, 18.037], [-4.29, 5.965, 18.069], [0.513, 7.097, 17.995], [-2.142, 8.019, 18.014], [-4.941, 8.884, 17.983], [-7.68, 9.742, 17.888], [-7.022, 6.772, 17.89], [-5.529, 11.789, 17.891], [-8.23, 12.721, 18.094], [-10.901, 13.493, 18.14], [-10.353, 10.549, 18.17], [-8.822, 15.673, 18.089], [-0.055, 0.477, 20.442], [2.076, 2.535, 20.441], [-0.68, 3.486, 20.319], [-3.307, 4.45, 20.335], [1.514, 5.647, 20.219], [-1.214, 6.48, 20.369], [-3.845, 7.522, 20.416], [-6.615, 8.267, 20.229], [-1.76, 9.511, 20.294], [-4.66, 10.339, 20.358], [-7.128, 11.417, 20.151], [-9.803, 12.042, 20.57], [-9.287, 9.195, 20.304], [-7.786, 14.321, 20.56]]}, "structure_relaxed_in_r2scan": {"lattice_angstrom": [[4.176, 4.176, 0.0], [-12.527, 12.527, 0.0], [-5.742, 5.728, 39.831]], "species": ["Ti", "Ti", "Ti", "Ti", "Ti", "Ti", "Ti", "Ti", "Ti", "Ti", "Ti", "Ti", "Ti", "Ti", "As", "As", "Ti", "Ga", "Ti", "Ga", "Ti", "As", "Ti", "Ti", "Ti", "Ti", "Ti", "Ti", "Ti", "Ti", "Ga", "As", "As", "As", "Ti", "Ti", "Ti", "Ga", "As", "Ti", "Ga", "Ga", "Sb", "Sb", "Sb", "Sb", "Sb", "Sb", "Ga", "Ga", "Ga", "Ga", "Ga", "Ga", "As", "As", "As", "As", "As", "As", "Ga", "Ga", "Ga", "Ga", "Ga", "Ga", "Sb", "Sb", "Sb", "Sb", "Sb", "Sb", "Ga", "Ga", "Ga", "Ga", "Ga", "Ga", "As", "As", "As", "As", "As", "As", "Ga", "Ga", "Ga", "Ga", "Ga", "Ga", "Sb", "Sb", "Sb", "Sb", "Sb", "Sb", "Ga", "Ga", "Ga", "Ga", "Ga", "Ga", "As", "As", "As", "As", "As", "As", "Ga", "Ga", "Ga", "Ga", "Ga", "Ga", "Sb", "Sb", "Sb", "Sb", "Sb", "Sb", "Ga", "Ga", "Ga", "Ga", "Ga", "Ti", "Ga", "As", "Ti", "Ti", "Ti", "Ti", "Ti", "Ti", "Ti", "Ti", "Ti", "Ti", "Ti", "As", "As", "As", "As", "As", "Ti", "Ti", "Ti", "Ti", "Ti", "Ti", "Ti", "Ti", "Ti", "Ti", "Ti", "Ti", "Ti", "Ti", "Ti", "Ti", "Ti", "Ti", "Ti", "Ti", "Ti", "Ti", "Ti", "Ti", "Ti", "Ti", "Ti", "Ti", "Ti", "Ti", "Ti", "Ti", "Ti", "Ti", "Ti", "Ti", "Ti", "Ti", "Ti", "Ti", "Ti", "Ti", "Ti", "Ti", "Ti", "Ti", "Ti", "Ti", "Ti", "Ti", "Ti", "Ti", "Ti", "Ti", "Ti", "Ti"], "cartesian_positions_angstrom": [[-1.768, 4.163, -17.465], [-5.783, 10.918, -17.501], [2.721, 4.994, -17.367], [-6.158, 13.806, -17.366], [0.597, 2.722, -17.174], [-8.316, 11.782, -17.348], [-2.485, 6.868, -17.102], [-5.187, 7.64, -17.095], [-10.99, 12.633, -17.152], [-7.86, 8.625, -17.213], [0.23, 6.381, -17.006], [-8.999, 14.812, -17.035], [-3.238, 9.876, -16.976], [-4.605, 5.066, -16.494], [-1.601, 2.439, -15.417], [-5.436, 9.525, -15.32], [0.824, 4.437, -15.26], [-10.865, 10.797, -15.051], [-5.668, 12.214, -15.077], [1.812, 1.957, -14.9], [3.816, 4.378, -14.914], [-1.072, 7.275, -14.827], [-2.023, 4.916, -14.863], [-8.661, 12.87, -14.834], [-7.966, 10.2, -14.886], [-3.559, 7.885, -14.572], [-6.668, 7.23, -14.576], [-4.579, 5.126, -13.386], [0.827, 6.299, -13.332], [-0.21, 2.772, -13.163], [-10.9, 12.657, -13.022], [-8.216, 8.374, -13.014], [-7.326, 11.956, -12.931], [2.1, 4.045, -12.936], [-8.644, 14.705, -12.895], [-5.356, 10.261, -12.838], [-5.89, 14.196, -12.62], [-5.009, 7.554, -12.401], [-2.316, 4.23, -12.423], [-2.087, 6.722, -12.357], [-2.788, 9.466, -12.334], [2.288, 6.015, -11.13], [-3.91, 6.38, -10.256], [0.534, 2.064, -10.309], [-0.191, 6.272, -10.325], [-4.465, 10.365, -10.271], [-7.807, 14.586, -10.193], [-9.007, 10.467, -10.128], [-4.195, 4.212, -8.737], [-0.001, 4.151, -8.72], [-4.225, 12.485, -8.708], [-12.417, 12.532, -8.647], [-8.373, 12.536, -8.6], [-4.236, 8.394, -8.61], [-6.276, 12.439, -7.248], [-10.414, 12.589, -7.181], [-2.092, 8.369, -7.302], [-6.33, 8.334, -7.277], [2.12, 4.214, -7.337], [-2.097, 4.173, -7.32], [-6.273, 10.388, -5.881], [-10.438, 10.41, -5.911], [-2.082, 6.268, -5.933], [-6.27, 6.256, -5.906], [-10.436, 14.695, -5.889], [2.091, 6.276, -5.924], [-4.176, 10.439, -4.326], [-8.351, 10.439, -4.326], [0.0, 6.264, -4.326], [-4.176, 6.264, -4.326], [-8.351, 14.615, -4.326], [0.0, 2.088, -4.326], [-8.351, 8.351, -2.748], [-8.351, 12.527, -2.748], [-4.176, 4.176, -2.748], [-4.176, 8.351, -2.748], [0.0, 0.0, -2.748], [0.0, 4.176, -2.748], [-6.264, 12.527, -1.374], [-10.439, 12.527, -1.374], [-2.088, 8.351, -1.374], [-6.264, 8.351, -1.374], [2.088, 4.176, -1.374], [-2.088, 4.176, -1.374], [-6.264, 10.439, 0.0], [-10.439, 10.439, 0.0], [-2.088, 6.264, 0.0], [-6.264, 6.264, 0.0], [-10.439, 14.615, 0.0], [2.088, 6.264, 0.0], [-4.176, 10.439, 1.579], [-8.351, 10.439, 1.579], [0.0, 6.264, 1.579], [-4.176, 6.264, 1.579], [-8.351, 14.615, 1.579], [0.0, 2.088, 1.579], [-8.351, 8.351, 3.158], [-8.351, 12.527, 3.158], [-4.176, 4.176, 3.158], [-4.176, 8.351, 3.158], [0.0, 0.0, 3.158], [0.0, 4.176, 3.158], [-6.264, 12.527, 4.531], [-10.439, 12.527, 4.531], [-2.088, 8.351, 4.531], [-6.264, 8.351, 4.531], [2.088, 4.176, 4.531], [-2.088, 4.176, 4.531], [-6.116, 10.483, 5.952], [-10.257, 10.371, 6.17], [-2.084, 6.253, 5.876], [-6.336, 6.276, 5.876], [-10.693, 14.606, 5.824], [2.171, 6.285, 5.904], [0.075, 5.807, 7.298], [-4.26, 6.077, 7.398], [-8.609, 14.505, 7.508], [0.047, 1.982, 7.962], [-7.722, 9.473, 8.116], [-3.414, 10.272, 8.338], [-5.85, 11.524, 8.227], [-0.442, 8.013, 8.86], [2.099, 3.593, 9.03], [-9.117, 12.304, 8.866], [-3.03, 7.728, 9.082], [-6.132, 14.086, 8.93], [-11.752, 12.252, 9.117], [-2.027, 4.736, 9.257], [-2.454, 2.193, 9.395], [-5.46, 7.138, 10.005], [-0.236, 3.739, 10.684], [-8.344, 7.938, 10.425], [-7.392, 11.29, 10.542], [-8.507, 14.278, 10.628], [-1.565, 6.584, 10.977], [-0.95, 0.327, 11.219], [-3.812, 9.3, 11.096], [-10.229, 11.918, 11.258], [-3.113, 4.09, 11.439], [1.53, 2.159, 11.555], [-1.286, 9.306, 11.43], [-6.291, 9.045, 11.446], [-6.169, 13.392, 11.449], [0.82, 5.745, 11.801], [-5.594, 11.266, 12.892], [-6.994, 6.804, 12.998], [-1.001, 2.217, 13.044], [-1.37, 4.952, 13.366], [-8.219, 12.456, 13.21], [-3.981, 6.089, 13.361], [-8.103, 9.612, 13.094], [-8.94, 15.379, 13.407], [1.252, 3.943, 13.566], [-2.084, 8.106, 13.497], [-4.779, 8.735, 13.602], [-10.923, 13.306, 13.673], [-10.548, 10.594, 13.64], [0.632, 7.189, 13.936], [-0.237, 0.335, 15.694], [1.907, 2.453, 15.838], [-0.82, 3.328, 15.66], [-3.277, 4.753, 15.833], [1.288, 5.374, 15.991], [-1.217, 6.665, 15.805], [-3.825, 7.56, 15.791], [-6.681, 8.375, 15.562], [-1.742, 9.761, 15.548], [-4.44, 10.502, 15.584], [-7.242, 11.115, 15.472], [-9.909, 12.049, 15.872], [-9.425, 9.048, 15.554], [-7.931, 14.157, 15.816], [-1.043, 1.751, 18.006], [0.971, 3.729, 18.142], [-1.499, 5.06, 18.018], [-4.324, 5.978, 18.06], [0.52, 7.193, 18.004], [-2.218, 8.056, 18.023], [-5.0, 8.842, 18.042], [-7.709, 9.677, 17.91], [-7.068, 6.715, 17.944], [-5.561, 11.766, 17.943], [-8.276, 12.648, 18.09], [-10.992, 13.336, 18.127], [-10.38, 10.477, 18.205], [-8.899, 15.522, 18.098], [-0.188, 0.379, 20.424], [2.003, 2.388, 20.445], [-0.802, 3.368, 20.269], [-3.308, 4.585, 20.318], [1.33, 5.584, 20.125], [-1.224, 6.693, 20.368], [-3.897, 7.514, 20.412], [-6.69, 8.255, 20.244], [-1.804, 9.552, 20.327], [-4.704, 10.303, 20.4], [-7.204, 11.357, 20.189], [-9.904, 12.018, 20.549], [-9.358, 9.165, 20.38], [-7.815, 14.292, 20.617]]}}, {"contact_face": "(10-10)", "contact_strains_percent": [6.0, 0.6], "area_angstrom2": 87.2, "formula": "As25Ga40Sb20Ti75", "electron_barrier_eV": -0.06, "hole_barrier_eV": 0.47, "interface_energy_J_per_m2": -0.83, "rough_electron_barriers_at_the_semiconductors_upper_and_lower_faces_from_the_field_in_its_middle_eV": [-0.18, 0.07], "depth_of_the_deepest_atom_whose_bonding_differs_from_the_bulks_angstrom": 5.7, "k_mesh": [4, 4, 1], "largest_force_eV_per_angstrom": 0.107, "relaxation_settled": true, "thickest_mixed_layer_angstrom": 3.6, "contact_atoms": 75, "contact_atoms_over_3.6_angstrom_from_the_semiconductors": 30, "structure_from_the_learned_potential": {"lattice_angstrom": [[-8.351, -4.176, 0.0], [4.176, -8.351, 0.0], [-1.384, -1.272, 38.57]], "species": ["Ti", "Ti", "Ti", "Ti", "Ti", "Ti", "Ti", "Ti", "Ti", "Ti", "Ti", "Ti", "As", "Ga", "Ti", "Ti", "Ti", "Ti", "As", "Ti", "Ti", "Ti", "Ti", "As", "As", "Ti", "As", "As", "Ti", "Ga", "Ti", "Ti", "Ga", "Ga", "Ti", "Ga", "Sb", "Sb", "Sb", "Sb", "Sb", "Ga", "Ga", "Ga", "Ga", "Ga", "As", "As", "As", "As", "As", "Ga", "Ga", "Ga", "Ga", "Ga", "Sb", "Sb", "Sb", "Sb", "Sb", "Ga", "Ga", "Ga", "Ga", "Ga", "As", "As", "As", "As", "As", "Ga", "Ga", "Ga", "Ga", "Ga", "Sb", "Sb", "Sb", "Sb", "Sb", "Ga", "Ga", "Ga", "Ga", "Ga", "As", "As", "As", "As", "As", "Ga", "Ga", "Ga", "Ga", "Ga", "Sb", "Sb", "Sb", "Sb", "Sb", "Ti", "Ga", "As", "Ga", "Ga", "Ga", "Ti", "Ti", "Ga", "Ti", "Ti", "Ti", "Ti", "Ti", "Ti", "Ti", "Ti", "Ti", "As", "Ti", "As", "Ti", "As", "Ti", "Ti", "Ti", "Ti", "Ti", "Ti", "Ti", "Ti", "Ti", "Ti", "Ti", "Ti", "Ti", "Ti", "Ti", "Ti", "Ti", "Ti", "Ti", "Ti", "Ti", "Ti", "Ti", "Ti", "Ti", "Ti", "Ti", "Ti", "Ti", "Ti", "Ti", "Ti", "Ti", "Ti", "Ti", "Ti"], "cartesian_positions_angstrom": [[-4.735, -10.9, -17.903], [-1.875, -6.164, -17.898], [-7.695, -5.352, -17.671], [-3.658, -3.135, -17.56], [-0.626, -8.864, -17.592], [-5.964, -8.287, -17.488], [-4.822, -5.722, -17.512], [2.083, -8.995, -17.138], [0.886, -6.226, -17.113], [-3.191, -8.622, -16.963], [-2.341, -11.331, -16.671], [-0.603, -3.694, -16.717], [-2.892, -4.938, -15.846], [-6.593, -6.561, -15.593], [-0.988, -6.854, -15.375], [-4.735, -10.062, -15.24], [-0.365, -0.622, -14.983], [-2.969, -2.165, -14.977], [1.531, -7.596, -14.895], [-1.591, -9.558, -14.752], [-4.046, -7.181, -14.744], [-5.124, -4.494, -14.65], [1.006, -4.997, -14.441], [-0.634, -3.015, -14.14], [-3.015, -11.524, -13.778], [-2.19, -4.891, -13.397], [-1.99, -7.463, -13.145], [-5.404, -8.575, -12.962], [-6.951, -6.305, -12.954], [-4.06, -2.771, -12.726], [0.309, -8.425, -12.75], [2.916, -7.022, -12.715], [-4.615, -5.462, -12.342], [-1.622, -1.414, -12.239], [-3.11, -9.51, -12.238], [-0.928, -4.859, -11.083], [0.976, -6.714, -10.553], [0.288, -2.002, -10.391], [-0.891, -10.364, -10.361], [-3.382, -6.14, -10.16], [-4.446, -10.545, -10.064], [-4.257, -4.103, -8.733], [0.08, -8.447, -8.724], [-4.18, -8.262, -8.691], [-0.046, -4.143, -8.762], [0.032, -0.111, -8.538], [2.047, -4.16, -7.352], [-6.243, -4.19, -7.234], [-2.049, -8.306, -7.328], [-2.114, -4.089, -7.326], [2.094, -8.461, -7.244], [2.083, -6.281, -5.94], [-6.269, -6.291, -5.894], [-2.08, -10.398, -5.911], [-2.092, -6.203, -5.935], [-2.082, -2.128, -5.852], [-4.176, -10.439, -4.326], [-4.176, -6.264, -4.326], [-4.176, -2.088, -4.326], [0.0, -6.264, -4.326], [0.0, -2.088, -4.326], [-4.176, -8.351, -2.748], [-4.176, -4.176, -2.748], [0.0, -8.351, -2.748], [0.0, -4.176, -2.748], [0.0, 0.0, -2.748], [2.088, -4.176, -1.374], [-6.264, -4.176, -1.374], [-2.088, -8.351, -1.374], [-2.088, -4.176, -1.374], [2.088, -8.351, -1.374], [2.088, -6.264, 0.0], [-6.264, -6.264, 0.0], [-2.088, -10.439, 0.0], [-2.088, -6.264, 0.0], [-2.088, -2.088, 0.0], [-4.176, -10.439, 1.579], [-4.176, -6.264, 1.579], [-4.176, -2.088, 1.579], [0.0, -6.264, 1.579], [0.0, -2.088, 1.579], [-4.176, -8.351, 3.158], [-4.176, -4.176, 3.158], [0.0, -8.351, 3.158], [0.0, -4.176, 3.158], [0.0, 0.0, 3.158], [2.088, -4.176, 4.531], [-6.264, -4.176, 4.531], [-2.088, -8.351, 4.531], [-2.088, -4.176, 4.531], [2.088, -8.351, 4.531], [2.137, -6.247, 5.742], [-6.264, -6.241, 6.025], [-2.102, -10.448, 6.042], [-2.186, -6.291, 5.883], [-1.925, -2.096, 5.807], [0.052, -6.516, 7.277], [-0.098, -2.01, 7.648], [-4.525, -9.924, 7.679], [-3.829, -2.294, 7.598], [-4.121, -6.368, 7.756], [-2.072, -10.013, 8.811], [-6.292, -7.717, 9.6], [-6.256, -4.176, 9.12], [-2.88, -4.235, 9.158], [3.718, -7.919, 9.254], [0.438, -8.557, 9.243], [-1.673, -6.61, 9.345], [1.63, -6.085, 9.485], [-0.378, -4.176, 9.602], [-1.515, -1.783, 10.256], [-3.824, -8.242, 9.943], [-4.812, -5.674, 10.572], [-4.591, -2.827, 10.517], [2.114, -7.85, 11.636], [-0.84, -8.506, 11.462], [0.078, -5.855, 11.712], [-7.388, -4.381, 11.529], [0.999, -2.93, 11.85], [-2.824, -10.155, 11.542], [-2.19, -4.094, 11.761], [-2.562, -6.626, 11.733], [-5.443, -9.475, 11.882], [-3.185, -1.806, 12.353], [-0.966, -1.299, 13.408], [-5.388, -2.944, 13.337], [-4.274, -5.699, 13.436], [-2.913, -8.533, 13.588], [-0.044, -3.932, 13.845], [1.53, -6.366, 14.015], [-4.059, -11.16, 13.898], [-1.498, -6.075, 14.175], [-6.874, -5.36, 14.15], [-0.014, -8.69, 14.184], [-5.66, -8.004, 14.338], [-2.758, -3.385, 14.448], [-4.891, -4.478, 15.965], [-0.557, -2.414, 16.11], [-3.487, -7.101, 15.954], [0.563, -5.123, 16.252], [-2.023, -10.109, 15.808], [2.264, -8.181, 15.844], [-6.225, -6.908, 16.815], [-2.19, -4.624, 16.852], [-4.828, -9.707, 16.384], [-0.649, -7.649, 16.595], [-7.667, -4.014, 16.648], [-3.517, -1.95, 16.597], [-4.224, -5.9, 18.609], [0.162, -3.715, 18.68], [-2.718, -8.67, 18.261], [1.531, -6.727, 18.307], [-5.404, -3.104, 18.411], [-1.43, -1.138, 18.425], [-5.418, -8.575, 19.047], [-1.28, -6.136, 19.054], [-4.029, -11.073, 19.038], [-0.057, -8.9, 19.113], [-7.074, -5.268, 19.183], [-2.732, -3.58, 19.313]]}, "structure_relaxed_in_r2scan": {"lattice_angstrom": [[-8.351, -4.176, 0.0], [4.176, -8.351, 0.0], [-1.662, -1.135, 38.609]], "species": ["Ti", "Ti", "Ti", "Ti", "Ti", "Ti", "Ti", "Ti", "Ti", "Ti", "Ti", "Ti", "As", "Ga", "Ti", "Ti", "Ti", "Ti", "As", "Ti", "Ti", "Ti", "Ti", "As", "As", "Ti", "As", "As", "Ti", "Ga", "Ti", "Ti", "Ga", "Ga", "Ti", "Ga", "Sb", "Sb", "Sb", "Sb", "Sb", "Ga", "Ga", "Ga", "Ga", "Ga", "As", "As", "As", "As", "As", "Ga", "Ga", "Ga", "Ga", "Ga", "Sb", "Sb", "Sb", "Sb", "Sb", "Ga", "Ga", "Ga", "Ga", "Ga", "As", "As", "As", "As", "As", "Ga", "Ga", "Ga", "Ga", "Ga", "Sb", "Sb", "Sb", "Sb", "Sb", "Ga", "Ga", "Ga", "Ga", "Ga", "As", "As", "As", "As", "As", "Ga", "Ga", "Ga", "Ga", "Ga", "Sb", "Sb", "Sb", "Sb", "Sb", "Ti", "Ga", "As", "Ga", "Ga", "Ga", "Ti", "Ti", "Ga", "Ti", "Ti", "Ti", "Ti", "Ti", "Ti", "Ti", "Ti", "Ti", "As", "Ti", "As", "Ti", "As", "Ti", "Ti", "Ti", "Ti", "Ti", "Ti", "Ti", "Ti", "Ti", "Ti", "Ti", "Ti", "Ti", "Ti", "Ti", "Ti", "Ti", "Ti", "Ti", "Ti", "Ti", "Ti", "Ti", "Ti", "Ti", "Ti", "Ti", "Ti", "Ti", "Ti", "Ti", "Ti", "Ti", "Ti", "Ti", "Ti"], "cartesian_positions_angstrom": [[-4.596, -10.942, -17.925], [-1.7, -6.162, -17.907], [-7.498, -5.334, -17.696], [-3.449, -3.169, -17.583], [-0.448, -8.885, -17.587], [-5.778, -8.359, -17.47], [-4.649, -5.829, -17.453], [2.269, -9.084, -17.152], [1.026, -6.293, -17.124], [-3.027, -8.672, -16.983], [-2.125, -11.324, -16.759], [-0.431, -3.708, -16.791], [-2.76, -4.959, -15.82], [-6.472, -6.576, -15.615], [-0.932, -6.881, -15.381], [-4.574, -10.144, -15.284], [-0.25, -0.712, -14.971], [-2.787, -2.275, -14.967], [1.585, -7.715, -14.94], [-1.462, -9.619, -14.747], [-3.987, -7.25, -14.743], [-5.034, -4.537, -14.663], [1.197, -5.048, -14.575], [-0.476, -3.147, -14.188], [-2.899, -11.6, -13.73], [-2.08, -4.93, -13.348], [-1.922, -7.496, -13.143], [-5.312, -8.637, -12.967], [-6.862, -6.29, -12.974], [-3.898, -2.839, -12.704], [0.396, -8.484, -12.721], [2.984, -7.093, -12.756], [-4.504, -5.514, -12.342], [-1.468, -1.456, -12.328], [-2.994, -9.58, -12.253], [-0.945, -4.934, -10.969], [1.055, -6.754, -10.592], [0.41, -2.009, -10.414], [-0.837, -10.404, -10.392], [-3.374, -6.173, -10.101], [-4.401, -10.536, -10.082], [-4.261, -4.123, -8.72], [0.081, -8.456, -8.759], [-4.206, -8.269, -8.673], [-0.071, -4.119, -8.732], [0.024, -0.132, -8.572], [2.031, -4.172, -7.332], [-6.251, -4.196, -7.233], [-2.047, -8.315, -7.332], [-2.142, -4.068, -7.287], [2.096, -8.459, -7.253], [2.083, -6.288, -5.94], [-6.268, -6.293, -5.895], [-2.078, -10.4, -5.92], [-2.091, -6.212, -5.943], [-2.083, -2.107, -5.842], [-4.176, -10.439, -4.326], [-4.176, -6.264, -4.326], [-4.176, -2.088, -4.326], [0.0, -6.264, -4.326], [0.0, -2.088, -4.326], [-4.176, -8.351, -2.748], [-4.176, -4.176, -2.748], [0.0, -8.351, -2.748], [0.0, -4.176, -2.748], [0.0, 0.0, -2.748], [2.088, -4.176, -1.374], [-6.264, -4.176, -1.374], [-2.088, -8.351, -1.374], [-2.088, -4.176, -1.374], [2.088, -8.351, -1.374], [2.088, -6.264, 0.0], [-6.264, -6.264, 0.0], [-2.088, -10.439, 0.0], [-2.088, -6.264, 0.0], [-2.088, -2.088, 0.0], [-4.176, -10.439, 1.579], [-4.176, -6.264, 1.579], [-4.176, -2.088, 1.579], [0.0, -6.264, 1.579], [0.0, -2.088, 1.579], [-4.176, -8.351, 3.158], [-4.176, -4.176, 3.158], [0.0, -8.351, 3.158], [0.0, -4.176, 3.158], [0.0, 0.0, 3.158], [2.088, -4.176, 4.531], [-6.264, -4.176, 4.531], [-2.088, -8.351, 4.531], [-2.088, -4.176, 4.531], [2.088, -8.351, 4.531], [2.178, -6.253, 5.771], [-6.232, -6.243, 6.008], [-2.079, -10.451, 6.08], [-2.169, -6.292, 5.886], [-1.828, -2.102, 5.841], [0.058, -6.473, 7.3], [0.007, -1.851, 7.713], [-4.556, -9.89, 7.756], [-3.677, -2.158, 7.735], [-4.11, -6.388, 7.755], [-2.003, -9.85, 8.721], [-6.412, -7.485, 9.426], [-6.356, -4.045, 9.1], [-2.885, -4.208, 9.205], [3.661, -7.718, 9.565], [0.434, -8.435, 9.408], [-1.714, -6.6, 9.342], [1.613, -5.917, 9.504], [-0.435, -4.184, 9.737], [-1.595, -1.792, 10.228], [-3.951, -8.251, 10.039], [-4.827, -5.613, 10.504], [-4.637, -2.796, 10.485], [2.009, -7.902, 11.685], [-0.971, -8.592, 11.537], [0.018, -5.968, 11.712], [-7.34, -4.488, 11.587], [1.05, -3.043, 11.834], [-2.918, -10.22, 11.567], [-2.218, -4.139, 11.845], [-2.647, -6.675, 11.736], [-5.543, -9.578, 11.919], [-3.257, -1.85, 12.37], [-1.028, -1.348, 13.39], [-5.444, -2.996, 13.362], [-4.39, -5.709, 13.347], [-2.933, -8.598, 13.639], [-0.077, -3.981, 13.799], [1.508, -6.41, 14.046], [-4.091, -11.22, 13.956], [-1.607, -6.098, 14.128], [-6.917, -5.389, 14.192], [-0.045, -8.734, 14.22], [-5.694, -8.065, 14.395], [-2.773, -3.404, 14.475], [-4.906, -4.531, 15.982], [-0.616, -2.391, 16.109], [-3.515, -7.103, 15.997], [0.516, -5.08, 16.23], [-2.056, -10.158, 15.859], [2.225, -8.179, 15.875], [-6.252, -6.918, 16.835], [-2.18, -4.672, 16.874], [-4.836, -9.73, 16.418], [-0.68, -7.688, 16.623], [-7.648, -4.115, 16.703], [-3.534, -2.036, 16.679], [-4.254, -5.852, 18.588], [0.052, -3.642, 18.677], [-2.8, -8.628, 18.327], [1.48, -6.69, 18.316], [-5.497, -3.038, 18.436], [-1.486, -1.038, 18.438], [-5.538, -8.533, 19.096], [-1.293, -6.159, 19.033], [-4.116, -11.064, 19.083], [-0.129, -8.907, 19.119], [-7.077, -5.26, 19.215], [-2.788, -3.514, 19.286]]}}, {"contact_face": "(10-10)", "contact_strains_percent": [6.1, 0.6], "area_angstrom2": 87.2, "formula": "As25Ga40Sb20Ti75", "electron_barrier_eV": -0.02, "hole_barrier_eV": 0.43, "interface_energy_J_per_m2": -0.74, "rough_electron_barriers_at_the_semiconductors_upper_and_lower_faces_from_the_field_in_its_middle_eV": [0.15, -0.19], "k_mesh": [6, 2, 1], "largest_force_eV_per_angstrom": 0.092, "relaxation_settled": true, "thickest_mixed_layer_angstrom": 4.6, "contact_atoms": 75, "contact_atoms_over_3.6_angstrom_from_the_semiconductors": 31, "structure_from_the_learned_potential": {"lattice_angstrom": [[4.176, 4.176, 0.0], [-12.527, 8.351, 0.0], [-4.38, 3.219, 38.659]], "species": ["Ti", "Ti", "Ti", "Ti", "Ti", "Ti", "Ti", "Ti", "Ti", "Ti", "Ti", "Ti", "Ti", "Ga", "Ti", "Ti", "Ga", "As", "Ti", "As", "Ti", "As", "Ti", "Ti", "Ga", "Ti", "Ti", "Ti", "Ti", "Ga", "As", "Ti", "Ti", "Ga", "Sb", "Sb", "Sb", "Sb", "Ti", "Sb", "Ga", "Ga", "Ga", "Ga", "Ga", "As", "As", "As", "As", "As", "Ga", "Ga", "Ga", "Ga", "Ga", "Sb", "Sb", "Sb", "Sb", "Sb", "Ga", "Ga", "Ga", "Ga", "Ga", "As", "As", "As", "As", "As", "Ga", "Ga", "Ga", "Ga", "Ga", "Sb", "Sb", "Sb", "Sb", "Sb", "Ga", "Ga", "Ga", "Ga", "Ga", "As", "As", "As", "As", "As", "Ga", "Ga", "Ga", "Ga", "Ga", "Sb", "Sb", "Sb", "Sb", "Sb", "Ga", "Ga", "Ga", "As", "Ti", "Ti", "Ga", "As", "Ti", "Ga", "As", "Ti", "Ti", "Ti", "Ti", "Ti", "Ti", "As", "Ti", "Ti", "Ti", "As", "As", "Ti", "Ti", "Ti", "Ti", "Ti", "Ti", "Ti", "Ti", "Ti", "Ti", "Ti", "Ti", "Ti", "Ti", "Ti", "Ti", "Ti", "Ti", "Ti", "Ti", "Ti", "Ti", "Ti", "Ti", "Ti", "Ti", "Ti", "Ti", "Ti", "Ti", "Ti", "Ti", "Ti", "Ti", "Ti", "Ti", "Ti"], "cartesian_positions_angstrom": [[-5.864, 4.599, -17.367], [1.795, 5.494, -17.314], [-3.661, 6.811, -17.192], [-0.324, 3.344, -17.221], [-7.198, 10.498, -17.056], [-9.164, 8.276, -16.809], [2.597, 2.836, -16.43], [-0.974, 6.062, -16.394], [0.559, 0.837, -16.281], [-4.35, 9.405, -16.11], [-3.278, 4.256, -16.111], [-6.226, 6.977, -16.088], [-1.651, 2.286, -14.932], [-6.669, 9.144, -14.815], [0.603, 4.138, -14.782], [-5.971, 4.313, -14.784], [-3.998, 6.522, -14.431], [-8.365, 7.258, -14.37], [-10.956, 7.48, -14.306], [0.096, 6.654, -14.199], [-9.226, 9.834, -14.172], [3.231, 4.101, -14.157], [0.588, 1.779, -13.369], [-4.424, 9.131, -13.158], [-1.147, 3.764, -12.751], [-6.314, 6.999, -12.675], [-1.878, 6.312, -12.555], [-3.86, 4.352, -12.56], [1.722, 5.349, -12.338], [-6.86, 9.752, -12.281], [-6.334, 4.551, -12.24], [-9.362, 8.187, -12.032], [-8.107, 12.169, -11.758], [2.164, 2.457, -11.514], [-4.144, 6.564, -10.709], [-0.408, 2.05, -10.477], [-8.108, 6.368, -10.376], [-0.04, 6.364, -10.364], [-2.216, 4.337, -10.327], [-8.287, 10.207, -9.921], [-4.12, 8.412, -8.786], [-4.295, 4.424, -8.727], [-0.003, 4.23, -8.687], [0.029, 0.045, -8.664], [-8.37, 8.098, -8.416], [-10.483, 8.333, -7.193], [-2.105, 8.382, -7.316], [-6.178, 8.328, -7.292], [2.072, 4.167, -7.344], [-2.122, 4.2, -7.31], [-6.272, 10.39, -5.876], [-2.077, 6.288, -5.918], [-6.247, 6.266, -5.895], [-10.441, 10.459, -5.89], [-2.104, 2.085, -5.93], [-8.351, 6.264, -4.326], [0.0, 6.264, -4.326], [-4.176, 6.264, -4.326], [-8.351, 10.439, -4.326], [0.0, 2.088, -4.326], [-8.351, 8.351, -2.748], [-4.176, 4.176, -2.748], [-4.176, 8.351, -2.748], [0.0, 0.0, -2.748], [0.0, 4.176, -2.748], [-10.439, 8.351, -1.374], [-2.088, 8.351, -1.374], [-6.264, 8.351, -1.374], [2.088, 4.176, -1.374], [-2.088, 4.176, -1.374], [-6.264, 10.439, 0.0], [-2.088, 6.264, 0.0], [-6.264, 6.264, 0.0], [-10.439, 10.439, 0.0], [-2.088, 2.088, 0.0], [-8.351, 6.264, 1.579], [0.0, 6.264, 1.579], [-4.176, 6.264, 1.579], [-8.351, 10.439, 1.579], [0.0, 2.088, 1.579], [-8.351, 8.351, 3.158], [-4.176, 4.176, 3.158], [-4.176, 8.351, 3.158], [0.0, 0.0, 3.158], [0.0, 4.176, 3.158], [-10.439, 8.351, 4.531], [-2.088, 8.351, 4.531], [-6.264, 8.351, 4.531], [2.088, 4.176, 4.531], [-2.088, 4.176, 4.531], [-6.266, 10.43, 5.9], [-2.148, 6.227, 5.952], [-6.311, 6.273, 5.826], [-10.342, 10.473, 5.9], [-2.08, 2.103, 5.967], [-8.345, 6.462, 7.426], [0.142, 1.738, 7.518], [-8.309, 10.394, 7.619], [-0.061, 6.548, 7.559], [-4.324, 5.951, 7.528], [-3.525, 8.188, 8.55], [-8.568, 8.591, 9.586], [-7.792, 12.262, 9.53], [2.219, 4.661, 9.689], [-5.292, 4.062, 9.716], [-10.457, 10.556, 9.996], [-0.688, 5.402, 9.821], [-0.409, 2.951, 9.879], [-8.067, 6.021, 10.074], [-3.114, 5.57, 10.034], [-6.227, 9.535, 10.588], [-2.856, 2.716, 10.616], [-4.49, 7.519, 11.181], [-10.119, 7.995, 11.539], [-8.284, 10.502, 11.908], [0.915, 4.303, 11.85], [-0.466, 1.015, 11.832], [-6.635, 4.931, 11.874], [-1.438, 6.55, 12.186], [-7.208, 7.733, 12.269], [-4.044, 4.757, 12.302], [-1.648, 3.986, 12.578], [-10.73, 10.344, 12.658], [-4.89, 9.816, 12.719], [-2.41, 1.96, 13.887], [-3.564, 7.534, 13.946], [-9.019, 8.873, 14.114], [-6.986, 11.041, 14.18], [-5.756, 5.626, 14.216], [-0.019, 4.043, 14.478], [2.715, 3.488, 14.646], [0.527, 1.238, 14.841], [-2.808, 4.921, 14.826], [-6.22, 8.388, 14.888], [-0.776, 7.047, 14.906], [-8.424, 6.268, 15.115], [-10.257, 8.016, 16.602], [-1.206, 3.004, 16.578], [-4.581, 6.602, 16.526], [-8.168, 10.078, 16.527], [1.016, 5.261, 16.593], [-2.548, 8.612, 16.578], [-7.373, 7.319, 17.337], [1.556, 2.448, 17.256], [-1.777, 5.858, 17.322], [-5.328, 9.378, 17.403], [3.699, 4.472, 17.402], [-3.892, 3.848, 17.342], [-9.233, 9.05, 19.011], [-0.065, 4.158, 19.171], [-3.587, 7.601, 19.026], [-7.158, 11.057, 19.012], [-2.148, 2.049, 19.156], [-5.659, 5.535, 18.98], [-6.445, 8.287, 19.874], [2.621, 3.382, 20.016], [-0.718, 6.982, 19.813], [-8.439, 6.224, 19.801], [0.513, 1.339, 19.971], [-2.801, 4.833, 19.885]]}, "structure_relaxed_in_r2scan": {"lattice_angstrom": [[4.176, 4.176, 0.0], [-12.527, 8.351, 0.0], [-4.34, 3.224, 38.654]], "species": ["Ti", "Ti", "Ti", "Ti", "Ti", "Ti", "Ti", "Ti", "Ti", "Ti", "Ti", "Ti", "Ti", "Ga", "Ti", "Ti", "Ga", "As", "Ti", "As", "Ti", "As", "Ti", "Ti", "Ga", "Ti", "Ti", "Ti", "Ti", "Ga", "As", "Ti", "Ti", "Ga", "Sb", "Sb", "Sb", "Sb", "Ti", "Sb", "Ga", "Ga", "Ga", "Ga", "Ga", "As", "As", "As", "As", "As", "Ga", "Ga", "Ga", "Ga", "Ga", "Sb", "Sb", "Sb", "Sb", "Sb", "Ga", "Ga", "Ga", "Ga", "Ga", "As", "As", "As", "As", "As", "Ga", "Ga", "Ga", "Ga", "Ga", "Sb", "Sb", "Sb", "Sb", "Sb", "Ga", "Ga", "Ga", "Ga", "Ga", "As", "As", "As", "As", "As", "Ga", "Ga", "Ga", "Ga", "Ga", "Sb", "Sb", "Sb", "Sb", "Sb", "Ga", "Ga", "Ga", "As", "Ti", "Ti", "Ga", "As", "Ti", "Ga", "As", "Ti", "Ti", "Ti", "Ti", "Ti", "Ti", "As", "Ti", "Ti", "Ti", "As", "As", "Ti", "Ti", "Ti", "Ti", "Ti", "Ti", "Ti", "Ti", "Ti", "Ti", "Ti", "Ti", "Ti", "Ti", "Ti", "Ti", "Ti", "Ti", "Ti", "Ti", "Ti", "Ti", "Ti", "Ti", "Ti", "Ti", "Ti", "Ti", "Ti", "Ti", "Ti", "Ti", "Ti", "Ti", "Ti", "Ti", "Ti"], "cartesian_positions_angstrom": [[-5.881, 4.615, -17.37], [1.734, 5.5, -17.28], [-3.721, 6.813, -17.233], [-0.361, 3.391, -17.217], [-7.244, 10.555, -17.077], [-9.212, 8.306, -16.81], [2.586, 2.9, -16.402], [-1.078, 6.08, -16.338], [0.57, 0.874, -16.273], [-4.344, 9.425, -16.164], [-3.313, 4.298, -16.111], [-6.22, 6.986, -16.114], [-1.608, 2.317, -14.918], [-6.711, 9.146, -14.876], [0.551, 4.154, -14.78], [-6.003, 4.359, -14.774], [-3.974, 6.537, -14.473], [-8.374, 7.23, -14.394], [-10.936, 7.488, -14.327], [0.142, 6.695, -14.22], [-9.268, 9.832, -14.152], [3.224, 4.111, -14.125], [0.55, 1.82, -13.321], [-4.436, 9.055, -13.223], [-1.187, 3.808, -12.742], [-6.35, 6.982, -12.707], [-1.823, 6.33, -12.628], [-3.85, 4.394, -12.586], [1.739, 5.48, -12.315], [-6.881, 9.736, -12.341], [-6.337, 4.543, -12.194], [-9.335, 8.208, -12.003], [-8.006, 12.189, -11.726], [2.165, 2.606, -11.549], [-4.134, 6.577, -10.777], [-0.395, 2.093, -10.469], [-8.132, 6.338, -10.375], [-0.058, 6.29, -10.382], [-2.29, 4.327, -10.311], [-8.317, 10.201, -9.952], [-4.136, 8.381, -8.802], [-4.311, 4.32, -8.71], [-0.008, 4.231, -8.644], [0.044, 0.039, -8.694], [-8.367, 8.092, -8.43], [-10.48, 8.333, -7.2], [-2.132, 8.364, -7.301], [-6.178, 8.322, -7.288], [2.105, 4.156, -7.333], [-2.111, 4.167, -7.281], [-6.271, 10.393, -5.883], [-2.082, 6.26, -5.919], [-6.248, 6.257, -5.896], [-10.437, 10.452, -5.892], [-2.096, 2.068, -5.921], [-8.351, 6.264, -4.326], [0.0, 6.264, -4.326], [-4.176, 6.264, -4.326], [-8.351, 10.439, -4.326], [0.0, 2.088, -4.326], [-8.351, 8.351, -2.748], [-4.176, 4.176, -2.748], [-4.176, 8.351, -2.748], [0.0, 0.0, -2.748], [0.0, 4.176, -2.748], [-10.439, 8.351, -1.374], [-2.088, 8.351, -1.374], [-6.264, 8.351, -1.374], [2.088, 4.176, -1.374], [-2.088, 4.176, -1.374], [-6.264, 10.439, 0.0], [-2.088, 6.264, 0.0], [-6.264, 6.264, 0.0], [-10.439, 10.439, 0.0], [-2.088, 2.088, 0.0], [-8.351, 6.264, 1.579], [0.0, 6.264, 1.579], [-4.176, 6.264, 1.579], [-8.351, 10.439, 1.579], [0.0, 2.088, 1.579], [-8.351, 8.351, 3.158], [-4.176, 4.176, 3.158], [-4.176, 8.351, 3.158], [0.0, 0.0, 3.158], [0.0, 4.176, 3.158], [-10.439, 8.351, 4.531], [-2.088, 8.351, 4.531], [-6.264, 8.351, 4.531], [2.088, 4.176, 4.531], [-2.088, 4.176, 4.531], [-6.284, 10.425, 5.907], [-2.161, 6.215, 5.982], [-6.32, 6.27, 5.826], [-10.386, 10.483, 5.902], [-2.115, 2.101, 5.994], [-8.352, 6.448, 7.404], [0.108, 1.733, 7.502], [-8.343, 10.42, 7.6], [-0.086, 6.602, 7.594], [-4.356, 5.999, 7.553], [-3.469, 8.224, 8.515], [-8.485, 8.598, 9.6], [-7.78, 12.239, 9.526], [2.22, 4.605, 9.702], [-5.299, 4.07, 9.791], [-10.486, 10.486, 9.94], [-0.677, 5.363, 9.845], [-0.401, 2.892, 9.966], [-7.974, 6.033, 10.083], [-3.086, 5.561, 10.028], [-6.174, 9.492, 10.498], [-2.833, 2.648, 10.641], [-4.481, 7.492, 11.133], [-10.103, 7.954, 11.502], [-8.241, 10.417, 11.876], [0.894, 4.235, 11.85], [-0.39, 0.886, 11.804], [-6.682, 4.855, 11.924], [-1.371, 6.532, 12.29], [-7.169, 7.719, 12.254], [-4.082, 4.716, 12.29], [-1.685, 4.021, 12.595], [-10.666, 10.285, 12.634], [-4.917, 9.812, 12.689], [-2.511, 1.968, 13.834], [-3.666, 7.549, 13.973], [-8.987, 8.825, 14.12], [-6.971, 11.129, 14.155], [-5.779, 5.651, 14.22], [-0.075, 4.136, 14.499], [2.697, 3.518, 14.625], [0.524, 1.294, 14.81], [-2.847, 4.98, 14.842], [-6.276, 8.432, 14.938], [-0.823, 7.069, 14.97], [-8.428, 6.216, 15.118], [-10.229, 8.042, 16.556], [-1.202, 3.024, 16.567], [-4.595, 6.62, 16.544], [-8.123, 10.093, 16.527], [1.048, 5.258, 16.593], [-2.549, 8.628, 16.62], [-7.381, 7.337, 17.375], [1.577, 2.461, 17.287], [-1.767, 5.878, 17.345], [-5.299, 9.381, 17.433], [3.733, 4.477, 17.366], [-3.898, 3.892, 17.36], [-9.194, 9.07, 18.992], [-0.053, 4.199, 19.152], [-3.565, 7.619, 19.01], [-7.109, 11.093, 18.969], [-2.136, 2.092, 19.118], [-5.673, 5.555, 18.98], [-6.405, 8.327, 19.855], [2.664, 3.434, 19.954], [-0.706, 7.039, 19.817], [-8.431, 6.237, 19.813], [0.555, 1.357, 19.903], [-2.77, 4.868, 19.882]]}}, {"contact_face": "(0001)", "contact_strains_percent": [-1.4, -5.1], "area_angstrom2": 104.6, "formula": "As30Ga47Sb24Ti84", "electron_barrier_eV": -0.03, "hole_barrier_eV": 0.44, "interface_energy_J_per_m2": -0.75, "rough_electron_barriers_at_the_semiconductors_upper_and_lower_faces_from_the_field_in_its_middle_eV": [-0.08, 0.02], "depth_of_the_deepest_atom_whose_bonding_differs_from_the_bulks_angstrom": 4.4, "k_mesh": [4, 2, 1], "largest_force_eV_per_angstrom": 0.097, "relaxation_settled": true, "thickest_mixed_layer_angstrom": 2.8, "contact_atoms": 84, "contact_atoms_over_3.6_angstrom_from_the_semiconductors": 34, "structure_from_the_learned_potential": {"lattice_angstrom": [[-8.351, 0.0, 0.0], [-4.176, -12.527, 0.0], [-0.018, -2.981, 36.998]], "species": ["Ti", "Ti", "Ti", "Ti", "Ti", "Ti", "Ti", "Ti", "Ti", "Ti", "Ti", "Ti", "Ti", "Ti", "Ti", "As", "As", "As", "As", "As", "Ga", "Ga", "As", "Ti", "Ti", "Ti", "Ti", "Ti", "Ti", "Ti", "Ti", "Sb", "Ga", "Ga", "Ga", "Ti", "Sb", "Sb", "Sb", "Sb", "Sb", "Ga", "Ga", "Ga", "Ga", "Ga", "Ga", "As", "As", "As", "As", "As", "As", "Ga", "Ga", "Ga", "Ga", "Ga", "Ga", "Sb", "Sb", "Sb", "Sb", "Sb", "Sb", "Ga", "Ga", "Ga", "Ga", "Ga", "Ga", "As", "As", "As", "As", "As", "As", "Ga", "Ga", "Ga", "Ga", "Ga", "Ga", "Sb", "Sb", "Sb", "Sb", "Sb", "Sb", "Ga", "Ga", "Ga", "Ga", "Ga", "Ga", "As", "As", "As", "As", "As", "As", "Ga", "Ga", "Ga", "Ga", "Ga", "Ga", "Sb", "Sb", "Sb", "Sb", "Sb", "Sb", "Ga", "Ga", "Ga", "Ga", "Ga", "Ti", "Ti", "Ga", "As", "Ti", "As", "Ti", "Ti", "Ti", "Ti", "Ti", "Ti", "Ti", "Ti", "Ti", "Ti", "Ti", "As", "As", "As", "Ti", "As", "Ti", "Ti", "Ti", "Ti", "Ti", "Ti", "Ti", "Ti", "Ti", "Ti", "Ti", "Ti", "Ti", "Ti", "Ti", "Ti", "Ti", "Ti", "Ti", "Ti", "Ti", "Ti", "Ti", "Ti", "Ti", "Ti", "Ti", "Ti", "Ti", "Ti", "Ti", "Ti", "Ti", "Ti", "Ti", "Ti", "Ti", "Ti", "Ti", "Ti", "Ti", "Ti", "Ti", "Ti", "Ti"], "cartesian_positions_angstrom": [[-9.058, -4.081, -15.771], [-3.385, -9.304, -15.664], [-3.421, -4.165, -15.586], [-6.17, -9.317, -15.524], [-4.685, -11.737, -15.622], [-7.451, -1.793, -15.552], [-1.946, -1.699, -15.581], [-10.368, -11.696, -15.522], [-7.528, -11.726, -15.469], [-4.801, -1.683, -15.464], [-7.432, -6.881, -15.322], [-10.171, -6.67, -15.321], [-6.404, -4.26, -15.218], [-9.013, -9.203, -15.129], [-4.635, -6.811, -14.911], [-8.511, -5.294, -13.623], [-1.755, -0.03, -13.503], [-4.654, -4.627, -13.416], [-4.849, -0.025, -13.402], [-2.788, -8.136, -13.392], [-7.53, -0.144, -13.342], [-3.165, -2.522, -13.316], [-6.257, -8.151, -13.19], [-8.78, -2.667, -13.2], [-4.647, -10.18, -13.102], [-7.484, -10.44, -12.919], [-5.934, -2.352, -12.767], [-8.753, -7.757, -12.662], [-10.273, -10.424, -12.641], [-2.486, -5.616, -12.477], [-6.406, -5.83, -12.188], [-1.958, -3.218, -10.926], [-8.146, -1.313, -10.879], [-6.174, -11.915, -10.849], [-7.11, -3.666, -10.78], [-6.306, -8.425, -10.63], [-3.908, -10.254, -10.384], [-8.553, -10.25, -10.367], [-4.307, -6.181, -10.316], [-8.519, -6.336, -10.293], [-4.594, -2.084, -10.27], [-12.436, -12.489, -8.812], [-8.339, -12.454, -8.758], [-4.076, -8.224, -8.687], [-8.384, -4.088, -8.665], [-4.358, -4.173, -8.6], [-8.349, -8.3, -8.556], [-10.429, -8.318, -7.231], [-2.154, -4.131, -7.325], [-6.199, -8.386, -7.29], [-6.357, -4.202, -7.182], [-10.414, -12.517, -7.313], [-6.21, -12.54, -7.398], [-10.442, -10.472, -5.901], [-10.437, -6.185, -5.902], [-6.254, -10.512, -5.931], [-6.267, -6.28, -5.879], [-6.269, -2.061, -5.896], [-2.087, -2.066, -5.927], [-8.351, -10.439, -4.326], [-8.351, -6.264, -4.326], [-4.176, -10.439, -4.326], [-4.176, -6.264, -4.326], [-4.176, -2.088, -4.326], [-8.351, -2.088, -4.326], [-8.351, -8.351, -2.748], [-8.351, -4.176, -2.748], [-4.176, -8.351, -2.748], [-4.176, -4.176, -2.748], [-8.351, -12.527, -2.748], [0.0, 0.0, -2.748], [-10.439, -8.351, -1.374], [-2.088, -4.176, -1.374], [-6.264, -8.351, -1.374], [-6.264, -4.176, -1.374], [-10.439, -12.527, -1.374], [-6.264, -12.527, -1.374], [-10.439, -10.439, 0.0], [-10.439, -6.264, 0.0], [-6.264, -10.439, 0.0], [-6.264, -6.264, 0.0], [-6.264, -2.088, 0.0], [-2.088, -2.088, 0.0], [-8.351, -10.439, 1.579], [-8.351, -6.264, 1.579], [-4.176, -10.439, 1.579], [-4.176, -6.264, 1.579], [-4.176, -2.088, 1.579], [-8.351, -2.088, 1.579], [-8.351, -8.351, 3.158], [-8.351, -4.176, 3.158], [-4.176, -8.351, 3.158], [-4.176, -4.176, 3.158], [-8.351, -12.527, 3.158], [0.0, 0.0, 3.158], [-10.439, -8.351, 4.531], [-2.088, -4.176, 4.531], [-6.264, -8.351, 4.531], [-6.264, -4.176, 4.531], [-10.439, -12.527, 4.531], [-6.264, -12.527, 4.531], [-10.45, -10.428, 5.935], [-10.441, -6.262, 5.898], [-6.278, -10.422, 6.016], [-6.282, -6.291, 5.832], [-6.265, -2.085, 5.848], [-2.104, -2.079, 5.896], [-8.305, -2.061, 7.45], [-4.237, -2.046, 7.438], [-4.236, -6.31, 7.471], [-8.313, -6.406, 7.487], [-8.445, -10.256, 7.669], [-4.12, -10.324, 7.651], [-7.847, -4.338, 9.012], [-4.868, -4.302, 9.047], [-7.634, 0.026, 9.2], [-3.863, -7.882, 9.606], [-8.79, -12.208, 9.471], [-10.601, -10.135, 9.731], [-6.36, -6.497, 9.761], [-8.753, -8.108, 9.664], [-2.04, -0.215, 9.83], [-3.665, -2.178, 10.046], [-2.069, -4.153, 10.144], [-8.79, -2.158, 10.189], [-6.464, -3.622, 11.02], [-8.704, -5.18, 11.794], [-6.122, -0.304, 11.462], [-3.762, -5.07, 11.797], [-10.458, -7.928, 11.811], [-4.716, -12.418, 11.859], [-9.033, -10.369, 12.124], [-4.848, -8.216, 12.013], [-3.263, -0.216, 12.144], [-7.688, -7.961, 12.028], [-11.524, -10.367, 12.169], [-6.172, -5.906, 12.233], [-6.518, -10.262, 12.364], [-1.871, -2.703, 12.383], [-4.641, -2.51, 12.368], [-10.306, -6.126, 13.966], [-7.453, -1.786, 13.339], [-6.005, -4.045, 14.111], [-4.879, -11.068, 14.249], [-10.501, -11.707, 14.228], [-4.623, -6.432, 14.345], [-3.234, -8.899, 14.372], [-7.592, -6.357, 14.408], [-8.987, -8.764, 14.506], [-7.701, -11.208, 14.609], [-3.271, -3.7, 14.466], [-4.553, -1.16, 14.52], [-8.788, -3.822, 14.484], [-6.17, -8.778, 14.593], [-1.531, -1.087, 14.555], [-9.014, -2.318, 16.887], [-3.457, -2.196, 16.836], [-1.983, -4.806, 16.64], [-6.359, -2.19, 16.255], [-4.737, -4.719, 16.698], [-3.361, -7.324, 16.718], [-7.49, -4.716, 16.754], [-6.158, -7.212, 16.827], [-4.755, -9.714, 16.856], [-9.007, -7.235, 16.731], [-7.54, -9.678, 16.954], [-6.244, -12.184, 16.823], [-10.365, -9.874, 16.764], [-9.096, -12.26, 16.887], [-11.933, -12.355, 16.513], [-8.939, -3.884, 19.139], [-3.387, -3.786, 19.182], [-10.439, -6.286, 19.018], [-6.127, -3.668, 18.996], [-4.868, -6.264, 19.194], [-3.363, -8.834, 19.364], [-7.531, -6.308, 19.104], [-6.094, -8.794, 19.444], [-4.84, -11.254, 19.24], [-8.93, -8.81, 19.196], [-7.634, -11.346, 19.26], [-1.977, -1.302, 19.14], [-10.359, -11.263, 19.266], [-4.777, -1.22, 19.301], [-7.508, -1.26, 18.946]]}, "structure_relaxed_in_r2scan": {"lattice_angstrom": [[-8.351, 0.0, 0.0], [-4.176, -12.527, 0.0], [-0.025, -2.946, 36.981]], "species": ["Ti", "Ti", "Ti", "Ti", "Ti", "Ti", "Ti", "Ti", "Ti", "Ti", "Ti", "Ti", "Ti", "Ti", "Ti", "As", "As", "As", "As", "As", "Ga", "Ga", "As", "Ti", "Ti", "Ti", "Ti", "Ti", "Ti", "Ti", "Ti", "Sb", "Ga", "Ga", "Ga", "Ti", "Sb", "Sb", "Sb", "Sb", "Sb", "Ga", "Ga", "Ga", "Ga", "Ga", "Ga", "As", "As", "As", "As", "As", "As", "Ga", "Ga", "Ga", "Ga", "Ga", "Ga", "Sb", "Sb", "Sb", "Sb", "Sb", "Sb", "Ga", "Ga", "Ga", "Ga", "Ga", "Ga", "As", "As", "As", "As", "As", "As", "Ga", "Ga", "Ga", "Ga", "Ga", "Ga", "Sb", "Sb", "Sb", "Sb", "Sb", "Sb", "Ga", "Ga", "Ga", "Ga", "Ga", "Ga", "As", "As", "As", "As", "As", "As", "Ga", "Ga", "Ga", "Ga", "Ga", "Ga", "Sb", "Sb", "Sb", "Sb", "Sb", "Sb", "Ga", "Ga", "Ga", "Ga", "Ga", "Ti", "Ti", "Ga", "As", "Ti", "As", "Ti", "Ti", "Ti", "Ti", "Ti", "Ti", "Ti", "Ti", "Ti", "Ti", "Ti", "As", "As", "As", "Ti", "As", "Ti", "Ti", "Ti", "Ti", "Ti", "Ti", "Ti", "Ti", "Ti", "Ti", "Ti", "Ti", "Ti", "Ti", "Ti", "Ti", "Ti", "Ti", "Ti", "Ti", "Ti", "Ti", "Ti", "Ti", "Ti", "Ti", "Ti", "Ti", "Ti", "Ti", "Ti", "Ti", "Ti", "Ti", "Ti", "Ti", "Ti", "Ti", "Ti", "Ti", "Ti", "Ti", "Ti", "Ti", "Ti"], "cartesian_positions_angstrom": [[-9.033, -4.062, -15.758], [-3.353, -9.306, -15.68], [-3.356, -4.147, -15.569], [-6.127, -9.328, -15.623], [-4.671, -11.742, -15.669], [-7.427, -1.781, -15.579], [-1.964, -1.703, -15.597], [-10.364, -11.65, -15.547], [-7.481, -11.713, -15.488], [-4.774, -1.637, -15.477], [-7.43, -6.819, -15.384], [-10.177, -6.667, -15.321], [-6.358, -4.228, -15.262], [-8.925, -9.145, -15.083], [-4.636, -6.809, -14.931], [-8.524, -5.293, -13.597], [-1.758, 0.0, -13.496], [-4.643, -4.602, -13.424], [-4.883, -0.006, -13.429], [-2.818, -8.11, -13.38], [-7.538, -0.137, -13.344], [-3.147, -2.52, -13.324], [-6.341, -8.176, -13.318], [-8.76, -2.657, -13.221], [-4.675, -10.155, -13.191], [-7.564, -10.436, -12.911], [-5.955, -2.34, -12.783], [-8.788, -7.735, -12.652], [-10.322, -10.424, -12.61], [-2.515, -5.605, -12.472], [-6.384, -5.874, -12.27], [-1.952, -3.211, -10.93], [-8.122, -1.428, -10.847], [-6.236, -11.891, -10.897], [-7.065, -3.777, -10.826], [-6.389, -8.446, -10.75], [-3.994, -10.281, -10.424], [-8.593, -10.311, -10.34], [-4.343, -6.188, -10.326], [-8.521, -6.326, -10.308], [-4.563, -2.08, -10.285], [-12.437, -12.546, -8.839], [-8.327, -12.475, -8.715], [-4.125, -8.24, -8.7], [-8.345, -4.059, -8.664], [-4.354, -4.175, -8.605], [-8.347, -8.31, -8.562], [-10.446, -8.331, -7.246], [-2.138, -4.135, -7.329], [-6.212, -8.386, -7.281], [-6.34, -4.196, -7.153], [-10.423, -12.519, -7.309], [-6.194, -12.547, -7.381], [-10.443, -10.466, -5.905], [-10.438, -6.198, -5.914], [-6.253, -10.514, -5.929], [-6.265, -6.291, -5.876], [-6.268, -2.054, -5.887], [-2.084, -2.068, -5.928], [-8.351, -10.439, -4.326], [-8.351, -6.264, -4.326], [-4.176, -10.439, -4.326], [-4.176, -6.264, -4.326], [-4.176, -2.088, -4.326], [-8.351, -2.088, -4.326], [-8.351, -8.351, -2.748], [-8.351, -4.176, -2.748], [-4.176, -8.351, -2.748], [-4.176, -4.176, -2.748], [-8.351, -12.527, -2.748], [0.0, 0.0, -2.748], [-10.439, -8.351, -1.374], [-2.088, -4.176, -1.374], [-6.264, -8.351, -1.374], [-6.264, -4.176, -1.374], [-10.439, -12.527, -1.374], [-6.264, -12.527, -1.374], [-10.439, -10.439, 0.0], [-10.439, -6.264, 0.0], [-6.264, -10.439, 0.0], [-6.264, -6.264, 0.0], [-6.264, -2.088, 0.0], [-2.088, -2.088, 0.0], [-8.351, -10.439, 1.579], [-8.351, -6.264, 1.579], [-4.176, -10.439, 1.579], [-4.176, -6.264, 1.579], [-4.176, -2.088, 1.579], [-8.351, -2.088, 1.579], [-8.351, -8.351, 3.158], [-8.351, -4.176, 3.158], [-4.176, -8.351, 3.158], [-4.176, -4.176, 3.158], [-8.351, -12.527, 3.158], [0.0, 0.0, 3.158], [-10.439, -8.351, 4.531], [-2.088, -4.176, 4.531], [-6.264, -8.351, 4.531], [-6.264, -4.176, 4.531], [-10.439, -12.527, 4.531], [-6.264, -12.527, 4.531], [-10.444, -10.432, 5.962], [-10.443, -6.258, 5.921], [-6.269, -10.434, 6.03], [-6.313, -6.3, 5.848], [-6.26, -2.088, 5.84], [-2.098, -2.076, 5.899], [-8.301, -2.05, 7.435], [-4.222, -2.042, 7.432], [-4.255, -6.34, 7.46], [-8.328, -6.467, 7.514], [-8.42, -10.303, 7.687], [-4.124, -10.383, 7.655], [-7.782, -4.374, 8.961], [-4.949, -4.34, 9.013], [-7.515, -0.029, 9.19], [-3.911, -7.905, 9.592], [-8.857, -12.247, 9.456], [-10.667, -10.115, 9.775], [-6.354, -6.563, 9.81], [-8.641, -8.23, 9.708], [-2.088, -0.53, 10.073], [-3.822, -2.262, 10.064], [-2.08, -4.158, 10.17], [-8.672, -2.262, 10.166], [-6.466, -3.661, 11.047], [-8.712, -5.133, 11.855], [-6.132, -0.265, 11.474], [-3.788, -5.051, 11.838], [-10.455, -7.872, 11.764], [-4.649, -12.391, 11.802], [-9.009, -10.315, 12.042], [-4.831, -8.199, 12.02], [-3.41, -0.155, 12.205], [-7.67, -7.952, 12.121], [-11.514, -10.314, 12.207], [-6.177, -5.907, 12.267], [-6.471, -10.3, 12.337], [-1.895, -2.505, 12.291], [-4.708, -2.497, 12.41], [-10.325, -6.121, 13.981], [-7.511, -1.744, 13.398], [-6.04, -4.037, 14.097], [-4.867, -11.087, 14.24], [-10.429, -11.649, 14.205], [-4.657, -6.414, 14.36], [-3.269, -8.871, 14.394], [-7.626, -6.332, 14.43], [-9.014, -8.792, 14.516], [-7.694, -11.161, 14.618], [-3.302, -3.67, 14.464], [-4.567, -1.141, 14.562], [-8.827, -3.8, 14.458], [-6.2, -8.763, 14.59], [-1.661, -1.107, 14.55], [-9.011, -2.308, 16.847], [-3.444, -2.202, 16.823], [-1.994, -4.782, 16.6], [-6.31, -2.235, 16.307], [-4.758, -4.732, 16.7], [-3.353, -7.291, 16.692], [-7.511, -4.682, 16.748], [-6.148, -7.202, 16.806], [-4.772, -9.701, 16.804], [-9.021, -7.185, 16.681], [-7.554, -9.634, 16.927], [-6.195, -12.131, 16.769], [-10.38, -9.847, 16.766], [-9.056, -12.232, 16.899], [-11.892, -12.395, 16.412], [-8.925, -3.824, 19.165], [-3.364, -3.706, 19.184], [-10.415, -6.202, 19.005], [-6.137, -3.618, 19.0], [-4.846, -6.182, 19.211], [-3.354, -8.812, 19.362], [-7.516, -6.266, 19.102], [-6.057, -8.743, 19.43], [-4.783, -11.159, 19.238], [-8.945, -8.74, 19.2], [-7.604, -11.266, 19.248], [-1.958, -1.236, 19.071], [-10.281, -11.215, 19.304], [-4.754, -1.11, 19.359], [-7.503, -1.197, 18.869]]}}], "notes_on_the_results": {"notes": ["in cells 1, 2, 3 and 4 the two interfaces together are rich in the semiconductor's anions, as the search could choose among a face's endings and add atoms; a real contact with fewer to draw on could have another barrier", "at electron barriers under 0.19 eV the Fermi level is inside r²SCAN's own conduction band, whose electrons may hold the barrier up", "in all of its cells the two crystals have mixed, so the interface isn't abrupt: the barrier there is that of the mixed layer found, and not of the contact's own crystal and face, and the interface energy includes the heat of that reaction, as far as this thin cell and short search let it go", "the search could add or remove atoms at the chemical potentials given, as if from a reservoir, and the interface energy includes what that gained; had the two crystals been their only source, with pure elements left over or the alloy's proportions shifted, the same cells would give −0.67 J/m², or less if those elements reacted in turn", "along (001) this ordered alloy is a stack of pure planes, and the search tried only three of each face's four endings, so which parent compound's layer meets the contact, and a surplus of up to a plane, may come from that limit or from only a slight preference"]}, "run_times": ["structure search with the learned potential PET-MAD, 6 runs (88 to 200 atoms): 576 to 981 s each on 16 vCPUs (AMD EPYC, Intel Xeon).", "r²SCAN relaxation in our DFT code, 2 runs (185 to 200 atoms): 365 to 957 s each on 60 vCPUs (Intel Xeon).", "r²SCAN single point in our DFT code (200 atoms): 1,378 s on 60 vCPUs (Intel Xeon).", "r²SCAN relaxation in our DFT code, 2 runs (160 atoms): 379 to 545 s each on 16 vCPUs (AMD EPYC, Intel Xeon).", "r²SCAN single point in our DFT code, 3 runs (160 to 185 atoms): 123 to 263 s each on 60 vCPUs (AMD EPYC, Intel Xeon)."]}